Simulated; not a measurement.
{"formula": "Ta4Al5", "space_group": "I4/mmm", "property": "plasma frequency and Fermi velocity", "method": {"name": "r²SCAN", "program": "The DFT code and BoltzTraP2 26.3.1", "known_error": "In our tests on 28 metals, its plasma frequencies missed the measured ones by 13% in the median and were mostly too high, most of all in the magnets Fe and FeSn, at 1.7 and 2.6 times the measured."}, "notes": ["BoltzTraP2 interpolated the bands from 150 irreducible k-points. The sums over the Fermi surface are at 300 K, without spin–orbit coupling. The plasma frequency is Drude's, unscreened. All electrons are taken to have one mean free path λ, which isn't calculated. Correlations that make electrons heavier are left out."], "structure": {"cell": {"a": 8.819, "c": 3.778}, "sites": [["Ta", "8i", 0.3196, 0, 0], ["Al", "2a", 0, 0, 0], ["Al", "8h", 0.3295, 0.3295, 0]], "relaxed_in": "r²SCAN", "starting_structure": "a calculated one from the Alexandria database"}, "values": {"plasma_frequency_eV": 4.01, "rms_fermi_velocity_1e5_m_per_s": 5.36, "resistivity_times_mean_free_path_1e-16_ohm_m2": 17.5, "lowest_plasma_frequency_eV": 3.46, "highest_plasma_frequency_eV": 4.94, "resistivity_times_mean_free_path_along_best_axis_1e-16_ohm_m2": 12.2, "resistivity_times_mean_free_path_along_worst_axis_1e-16_ohm_m2": 22.4}, "ground_state": {"method": "r²SCAN", "program": "dft", "energy_above_hull_meV_per_atom": 56, "magnetic_order": "none"}, "notes_on_the_results": {"notes": ["The plasma frequency is 3.46 eV in the ab plane and 4.94 along c, with a root mean square of 4.01.", "The resistivity times λ is 22.4 × 10⁻¹⁶ Ω m² in the ab plane and 12.2 along c, with a harmonic mean of 17.5."]}, "run_times": {"this_property": ["r²SCAN single point with band energies (9 atoms, 375 k-points, bands at 78 k-points): 11 s on 4 vCPUs (AMD EPYC).", "r²SCAN single point with band energies, 2 runs (9 atoms, 375 k-points): 8 s (bands at 150 k-points) and 9 s (bands at 320 k-points) on 16 vCPUs (AMD EPYC).", "BoltzTraP2, band interpolation and Boltzmann transport, 2 runs (9 atoms, 8 bands): 7 s (78 irreducible k-points) and 7 s (150 irreducible k-points) on 4 vCPUs (AMD EPYC).", "Together these used 6.2 vCPU-minutes."]}}